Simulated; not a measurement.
{"formula": "Ba3P14", "space_group": "P2_1/c", "property": "surface energy and band edges", "of": {"face": "(0 0 1)", "terminations": ["Ba, with P at 0.54 Å beneath it as cut", "P, with Ba at 0.65 Å beneath it as cut"]}, "method": {"name": "r²SCAN on a slab", "program": "dft"}, "notes": ["The slab's two sides differ, so its energy and stress are their means, and any pair of numbers is in the order of the terminations.", "The slab is bare and stoichiometric. A learned potential (PET-OMat) chose its cut.", "The remaining notes are on the crystal's structure and ground state.", "The gap in r²SCAN is typically 20 to 30% too narrow, by our tests."], "caution": "Some of these results are doubtful; see the notes after them.", "values": {"mean_surface_energy_J_per_m2": null, "ionisation_energy_eV": null, "electron_affinity_eV": null}, "structure": {"cell": {"a": 6.563, "b": 13.136, "c": 12.097, "beta": 122.28}, "sites": [["Ba", "2a", 0, 0, 0], ["Ba", "4e", 0.1783, 0.1518, 0.3841], ["P", "4e", 0.0534, 0.1512, 0.6494], ["P", "4e", 0.263, 0.2247, 0.1431], ["P", "4e", 0.2807, 0.011, 0.686], ["P", "4e", 0.296, 0.0864, 0.8557], ["P", "4e", 0.3732, 0.7141, 0.7258], ["P", "4e", 0.3884, 0.6815, 0.5525], ["P", "4e", 0.4083, 0.5632, 0.8142]], "relaxed_in": "r²SCAN", "starting_structure": "a measured one from the Crystallography Open Database", "slab": {"atoms": 102, "thickness_A": 30.7, "surface_cell": {"a": 6.56, "b": 13.14, "gamma": 90.0}}}, "ground_state": {"method": "r²SCAN", "program": "dft", "energy_above_hull_meV_per_atom": 0, "magnetic_order": "none"}, "notes_on_the_results": {"notes": ["As cut, the slab has an electric field inside, from a polar cut or from charge that passes between its sides, and it wasn't relaxed. Another termination of this face needn't have one. Such a field tilts a slab's levels, and makes its energy depend on its thickness. So its figures are unreliable, and none is given as a value.", "The cut breaks 11.6 Ba–P (3.29 to 3.71 Å) bonds per nm², besides 2.3 Ba–P (3.82 Å) contacts, for the two new faces together."], "on_the_method": {"known_error": "None applies, since it gives no value."}}, "run_times": {"this_property": ["The learned potential PET-OMat, first guess at the structure, which DFT may not use (34 atoms): 10 s on 4 vCPUs (Intel Xeon).", "The learned potential PET-OMat, screening and relaxations of candidate slabs, 4 runs: from 98 s (at most 128 atoms, 1 face) to 5.7 min (at most 128 atoms, 12 faces) on 16 vCPUs (AMD EPYC), summing to 13 min.", "r²SCAN relaxation in a fixed cell, 5 runs (cell with vacuum): from 32 s (68 atoms, 3 k-points, 6 steps) to 2.6 min (102 atoms, 6 k-points, 9 steps) on 16 vCPUs (AMD EPYC), summing to 6.9 min.", "r²SCAN single point, 13 runs: from 12 s (34 atoms, 24 k-points) to 6.5 min (102 atoms, 45 k-points, cell with vacuum) on 16 vCPUs (AMD EPYC), summing to 15 min.", "r²SCAN single point with band energies, 2 runs (bands at 14 k-points, cell with vacuum): 3.1 min (102 atoms, 15 k-points) and 3.2 min (136 atoms, 4 k-points) on 16 vCPUs (AMD EPYC).", "r²SCAN single point with band energies, 2 runs (34 atoms, bands at 1 k-point): 21 s (12 k-points) and 21 s (8 k-points) on 4 vCPUs (AMD EPYC).", "HSE06 single point with band energies (34 atoms, 8 k-points, bands at 6 k-points): 43 s on 32 vCPUs (AMD EPYC).", "HSE06 single point (68 atoms, 2 k-points, cell with vacuum): 73 s on 16 vCPUs (AMD EPYC).", "Together these used 12 vCPU-hours.", "These runs were for 4 cuts of its faces together."]}}